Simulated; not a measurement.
{"formula": "PmPuBr5", "space_group": "P2_1/m", "property": "magnetic ground state among collinear orders", "method": {"name": "r²SCAN+rVV10", "program": "our DFT code", "known_error": "On compounds of Ce, Yb and the actinides in our tests, it told rightly whether a magnet has a net moment or is an antiferromagnet in 29 of 41, and gave moments to 30 of 43 that have no magnetic order."}, "notes": ["The moments are spins alone, and a site's is that within a sphere whose radius is about 0.4 of its atom's shortest bond.", "The values with spin–orbit coupling rest on a further run, with no atom moved and the spins started along c. All the others leave it out. That run, and the one without it on the same k-points, are VASP's in r²SCAN, since our DFT code can't add it with our PAW files that hold 4f electrons in the core. VASP's hold them there too. A small change in an actinide's spin doesn't show that the coupling matters little.", "Pm is calculated as trivalent, with its 4f electrons held in the core, so their moment and levels are left out. Its PAW file is pslibrary's, regenerated with an added f projector that was set by agreement with VASP.", "A partly filled 5f shell has several states in r²SCAN, and a calculation can end in one that is up to 0.1 eV per atom above the lowest, with another gap and another ranking of the magnetic orders.", "The moments on plutonium are the spins alone, without the orbital moment, which opposes the spin and is usually as large or larger. The real moments on plutonium, and their order, may be quite different, or they may vanish. With five 5f electrons plutonium's real moment is about 1 μB at most, and with six it is zero, so a larger spin here doesn't mean a larger real moment.", "r²SCAN puts the filled 5f levels of plutonium too high and the empty ones too low, so the real gap may be much wider than r²SCAN's, as it was by 1.5 to 2 eV in our tests of three dioxides. Spin–orbit coupling, which is left out, splits the 5f bands of plutonium, and may change the band gap markedly."], "caution": "Some of these results are doubtful; see the notes after them.", "values": {"magnetic_order_without_4f_moments": "ferromagnetic", "kind_of_order_is_decided_in_this_method": true, "net_moment_without_4f_moments_μB_per_formula_unit": 6.0, "magnetisation_without_4f_moments_T": 0.33, "site_moments_without_4f_moments_μB": {"Pm": 0.11, "Pu": 5.26}, "with_spin_orbit": {"sizes_of_spin_moments_without_4f_moments_μB": {"Pu": 5.08}, "net_spin_moment_without_4f_moments_μB_per_formula_unit": 5.84}, "without_it_on_the_same_k_points": {"sizes_of_spin_moments_without_4f_moments_μB": {"Pu": 5.22}, "net_spin_moment_without_4f_moments_μB_per_formula_unit": 6.0}, "list_of_orders": [{"order": "parallel spins", "energy_meV_per_magnetic_atom": 0}, {"order": "spins opposed in none of the Pu–Pu pairs at 4.13 Å, none at 4.79 Å, half at 7.80 Å and none at 9.44 Å", "energy_meV_per_magnetic_atom": 1.7}, {"order": "spins opposed in none of the Pu–Pu pairs at 4.13 Å, none at 4.79 Å, all at 7.80 Å and none at 9.44 Å", "energy_meV_per_magnetic_atom": 3.0}, {"order": "spins opposed in none of the Pu–Pu pairs at 4.13 Å, none at 4.79 Å, none at 7.80 Å and all at 9.44 Å", "energy_meV_per_magnetic_atom": 7.7}, {"order": "spins opposed in all of the Pu–Pu pairs at 4.13 Å, half at 4.79 Å, none at 7.80 Å and half at 9.44 Å", "energy_meV_per_magnetic_atom": 34}]}, "structure": {"cell": {"a": 7.797, "b": 4.13, "c": 13.341, "beta": 88.87}, "sites": [["Pm", "2e", 0.077, 0.25, 0.1571], ["Pu", "2e", 0.5692, 0.25, 0.6562], ["Br", "2e", 0.1644, 0.25, 0.7787], ["Br", "2e", 0.1449, 0.25, 0.3727], ["Br", "2e", 0.4499, 0.25, 0.1764], ["Br", "2e", 0.6625, 0.25, 0.4311], ["Br", "2e", 0.8084, 0.25, 0.9888]], "relaxed_in": "r²SCAN+rVV10", "starting_structure": "a calculated one from the Alexandria database"}, "ground_state": {"method": "r²SCAN+rVV10", "program": "our DFT code", "energy_above_hull_meV_per_atom": 0}, "notes_on_the_results": {"notes": ["By their coarse meshes of k-points, the list's energies can be several meV off.", "The crystal's strongest bonds, judged by their lengths, formed layers before its relaxation, and now form a three-dimensional network.", "This is the lowest state found from 16 collinear starts. The list's distances and energies, per Pu, are from rougher runs with fewer k-points, on the structure relaxed from parallel spins. With the full k-points, and relaxed only where that promised a gain, the best other state of short period (spins opposed in none of the pairs at 4.13 Å, none at 4.79 Å, all at 7.80 Å and none at 9.44 Å) lies 3.3 meV per Pu higher. An order that turns over less often, as with two layers up and two down, or unevenly, as with one spin in four, lies closer to parallel spins, at +1.6 meV per Pu with the full k-points, but isn't counted as the best other state. The list leaves out further states, from +11.2 up.", "A further run in VASP shows that spin–orbit coupling may open, close or invert a gap in the ground state."]}}